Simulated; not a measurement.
{"formula": "BaZnOTe", "space_group": "P6_3mc", "property": "relaxed structure and formation energy", "method": {"name": "r²SCAN+rVV10", "program": "dft", "known_error": "On compounds with a large volume per atom in our tests, it missed measured formation enthalpies by 0.06 eV per atom and volumes by 1.7% on average. Its competing phases and elements may have used one too. Put on one zero, their energies agreed within 0.13 meV per atom in nine of ten, but about one magnetic run in fifty ended in another state."}, "notes": ["The values with spin–orbit coupling rest on a further run, with no atom moved. All the others leave it out.", "The hull is built from a list of measured and predicted phases of these elements, in the same method. Most of those were relaxed by a learned potential and then loosely by DFT, which in a few left the potential's cell as it was.", "The formation energy is relative to bcc Ba, hcp Zn, O₂ molecules and trigonal Te.", "The gap of an oxide of Zn, Cd, In or tetravalent Sn in r²SCAN+rVV10 is often half the real one.", "With spin–orbit coupling a gap in r²SCAN+rVV10 is usually too narrow, so it needn't be nearer the real one than the gap without."], "values": {"formation_energy_eV_per_atom": -1.841, "energy_above_hull_meV_per_atom": 48, "cohesive_energy_eV_per_atom": 4.16, "band_gap_eV": 2.38, "gap_is_direct": true, "least_direct_gap_eV": 2.38, "density_g_per_cm3": 5.67, "volume_Å3_per_atom": 25.34, "magnetic_order": "none", "formation_energy_with_spin_orbit_eV_per_atom": -1.837, "band_gap_with_spin_orbit_eV": 2.13, "least_direct_gap_with_spin_orbit_eV": 2.13, "dimensions_of_bonding": 3, "is_polar": true, "nearest_neighbours_Å": {"Zn–O": 1.89, "Ba–O": 2.56, "Zn–Te": 2.68}, "neighbours": {"Ba": "3 O at 2.56 Å, 3 Zn at 3.54 Å and 3 Te at 3.73 Å [BaO₃Te₃ octahedron, angles 70 to 114°; 3 more Te at 4.31 Å]", "Zn": "1 O at 1.89 Å and 3 Te at 2.68 Å [ZnOTe₃ tetrahedron]", "O": "1 Zn at 1.89 Å and 3 Ba at 2.56 Å", "Te": "3 Zn at 2.68 Å and 3 Ba at 3.73 Å"}, "lowest_mixture_of_other_formulas": [{"formula": "BaTe", "space_group": "Fm-3m", "share_of_atoms": 0.5, "formation_energy_eV_per_atom": -2.114, "structure_is_from": "the Materials Project"}, {"formula": "ZnO", "space_group": "P6_3mc", "share_of_atoms": 0.5, "formation_energy_eV_per_atom": -1.665, "structure_is_from": "the Materials Project"}], "energy_above_that_mixture_meV_per_atom": 48}, "structure": {"cell": {"a": 4.306, "c": 12.624}, "sites": [["Ba", "2b", "1/3", "2/3", 0], ["Zn", "2b", "1/3", "2/3", 0.3008], ["O", "2b", "1/3", "2/3", 0.4503], ["Te", "2a", 0, 0, 0.2207]], "relaxed_in": "r²SCAN+rVV10", "before_relaxation": {"source": "a calculated one from the Open Quantum Materials Database", "space_group": "Cmc2_1", "cell": {"a": 4.342, "b": 7.461, "c": 12.971}, "sites": [["Ba", "4a", 0, 0.16, 0], ["Zn", "4a", 0, 0.1733, 0.2975], ["O", "4a", 0, 0.1746, 0.4459], ["Te", "4a", 0, 0.4942, 0.7168]]}}, "notes_on_the_results": {"notes": ["DFT reaches this structure both by itself and after a learned potential has taken the relaxation's first steps. No distortion of lower symmetry was looked for, except any that an order of spins or orbitals brings, so the crystal may be unstable against one.", "The crystal's relaxation began in space group Cmc2_1 with 8 atoms in the primitive cell, and ended within 0.03 Å of the higher symmetry of space group P6_3mc.", "Through its 3 O and 3 Te, Ba shares a face with 1 Zn, edges with 6 Ba, and corners with 9 Zn. Through its 1 O and 3 Te, Zn shares a face with 1 Ba, and corners with 9 Ba and 6 Zn (Zn–Te–Zn 107°).", "Another structure of this formula, one from Alexandria in space group P6_3mc too but with its atoms arranged differently, lies 14 meV per atom below the crystal. That structure has a formation energy of −1.855 eV per atom and 25.5 Å³ per atom, and is listed with 8 atoms in its primitive cell. On its own mesh of k-points, that structure's gap is 2.5 eV in r²SCAN+rVV10.", "No moments survive from a start with parallel spins.", "The band gap is direct, at Γ."]}, "run_times": {"relaxation_and_ground_state": ["The learned potential PET-MAD, first guess at the structure, which DFT may not use (8 atoms): 21 s on 4 vCPUs (AMD EPYC).", "r²SCAN+rVV10 single point, 3 runs (8 atoms): from 9 s (32 k-points) to 20 s (42 k-points, spin-polarised) on 4 vCPUs (AMD EPYC), summing to 47 s.", "r²SCAN+rVV10 relaxation, 2 runs (8 atoms): 12 s (32 k-points, 4 steps) and 25 s (42 k-points, 7 steps) on 4 vCPUs (AMD EPYC).", "r²SCAN+rVV10 relaxation (8 atoms, 225 k-points, 3 steps): 10 s on 16 vCPUs (AMD EPYC).", "r²SCAN+rVV10 single point with band energies, 2 runs (8 atoms, 42 k-points): 14 s (bands at 4 k-points) and 21 s (bands at 78 k-points) on 4 vCPUs (AMD EPYC).", "r²SCAN+rVV10+SOC single point with band energies, 2 runs (8 atoms, 32 k-points): 8 s (bands at 8 k-points) and 15 s (with a search for the band edges over many further k-points) on 16 vCPUs (AMD EPYC).", "Together these used 18 vCPU-minutes."]}}